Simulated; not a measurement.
{"formula": "SrBi2O6", "space_group": "P-31m", "property": "the gap and the moments in a hybrid functional", "method": {"name": "a hybrid functional, starting from the crystal as relaxed in r²SCAN", "program": "dft", "settings": {"hybrid": "PBE0"}, "run_in": "PBE0", "as_run": ["The DFT code calculated the crystal as relaxed in r²SCAN, with no atom moved, in PBE0, which has 25% exact exchange at every range, with the rest of exchange and correlation from PBE."], "in_general": "Bands and any moments are made self-consistent in the hybrid from the ground state's magnetic order, with atoms held and without spin–orbit coupling. The less a crystal screens, the more exact exchange it needs. In our tests against 125 nonmagnetic solids' measured gaps, HSE06 was mostly nearer where PBE0 gave under 5 eV, which averaged 0.5 too wide. PBE0 was nearer above. Beyond 6.5 eV both fell short. The DFT code gives the levels and the moments, and our own scripts find the band edges among them."}, "notes": ["The DFT code calculated the crystal as relaxed in r²SCAN, with no atom moved, in PBE0, which has 25% exact exchange at every range, with the rest of exchange and correlation from PBE."], "structure": {"cell": {"a": 5.571, "c": 5.369}, "sites": [["Sr", "1a", 0, 0, 0], ["Bi", "2d", "1/3", "2/3", 0.5], ["O", "6k", 0.3706, 0, 0.2831]], "relaxed_in": "r²SCAN", "starting_structure": "a measured one from the Crystallography Open Database"}, "values": {"band_gap_by_PBE0_in_eV": 3.49}, "notes_on_the_results": {"notes": ["Band gap (PBE0): 3.49 eV, indirect, from a point near k = (0.33, 0.33, 0.24) to Γ. The least direct gap is 3.63 eV, at Γ. r²SCAN's own gap is 1.77 eV, and its least direct gap is 2.02 eV. Here k is in the reciprocal axes of the conventional cell."]}, "run_times": {"this_calculation": ["PBE0 single point with band energies (9 atoms, 80 k-points, bands at 3 k-points): 12 s on 16 vCPUs (AMD EPYC)."]}}